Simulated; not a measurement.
{"formula": "Cs2Sn2Sb2Te", "space_group": "C2/m", "property": "plasma frequency and Fermi velocity", "method": {"name": "r²SCAN+rVV10", "program": "The DFT code and BoltzTraP2 26.3.1", "known_error": "In our tests on 28 metals, its plasma frequencies missed the measured ones by 13% in the median and were mostly too high, most of all in the magnets Fe and FeSn, at 1.7 and 2.6 times the measured."}, "notes": ["BoltzTraP2 interpolated the bands from 516 irreducible k-points. The sums over the Fermi surface are at 300 K, without spin–orbit coupling. The plasma frequency is Drude's, unscreened. All electrons are taken to have one mean free path λ, which isn't calculated. Correlations that make electrons heavier are left out."], "values": {"plasma_frequency_eV": 2.13, "rms_fermi_velocity_1e5_m_per_s": 5.35, "resistivity_times_mean_free_path_1e-16_ohm_m2": 62.7, "lowest_plasma_frequency_eV": 0.73, "highest_plasma_frequency_eV": 2.58, "resistivity_times_mean_free_path_along_best_axis_1e-16_ohm_m2": 43.3, "resistivity_times_mean_free_path_along_worst_axis_1e-16_ohm_m2": 352}, "structure": {"cell": {"a": 15.92, "b": 4.792, "c": 9.777, "beta": 124.87}, "sites": [["Cs", "4i", 0.4432, 0, 0.2297], ["Sn", "4i", 0.1986, 0, 0.326], ["Sb", "4i", 0.1753, 0, 0.6017], ["Te", "2a", 0, 0, 0]], "relaxed_in": "r²SCAN+rVV10", "starting_structure": "a calculated one from the Alexandria database"}, "ground_state": {"method": "r²SCAN+rVV10", "program": "dft", "energy_above_hull_meV_per_atom": 103, "magnetic_order": "none"}, "notes_on_the_results": {"notes": ["The plasma frequency is 2.58 eV at 20° from the normal to the ab plane, 2.53 along b and 0.73 along [10−1], with a root mean square of 2.13. On their own k-mesh, these sums have 0.27 states per eV and atom at the Fermi level.", "The resistivity times λ is 43.3 × 10⁻¹⁶ Ω m² along b, 45.6 at 21° from the normal to the ab plane and 352 along [10−1], with a harmonic mean of 62.7."]}, "run_times": {"this_property": ["r²SCAN+rVV10 single point with band energies, 5 runs (7 atoms, 144 k-points): from 15 s (bands at 72 k-points) to 32 s (bands at 516 k-points) on 16 vCPUs (Intel Xeon), summing to 2.0 min.", "BoltzTraP2, band interpolation and Boltzmann transport, 3 runs (7 atoms, 2 bands): from 3 s (72 irreducible k-points) to 3 s (516 irreducible k-points) on 4 vCPUs (AMD EPYC), summing to 9 s.", "Together these used 33 vCPU-minutes."]}}